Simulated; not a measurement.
{"formula": "K2TlCd2F7", "space_group": "I4/mmm", "property": "spin–orbit splittings at the band edges", "method": {"name": "r²SCAN with spin–orbit coupling", "program": "dft", "known_error": "In our tests on 11 semiconductors with no atom heavier than tellurium, r²SCAN's split-off energies were typically 5% under the measured ones (in Carrier and Wei, arXiv:cond-mat/0403409), while its gaps are usually too narrow, and its spin splittings have had only one test against measurement (Sakano et al., arXiv:1205.3005)."}, "notes": ["The bands, and so the gap, were made self-consistent with spin–orbit coupling, with no atom moved.", "The crystal has an inversion, which with time reversal keeps every level twofold, so no band's spins are split.", "Coordinates of k are in the reciprocal axes of the conventional cell.", "The remaining notes are on the crystal's structure and ground state.", "Without spin–orbit coupling, the gap in r²SCAN of a halide of Tl or Pb is typically about 10% too narrow.", "With spin–orbit coupling a gap in r²SCAN is usually too narrow, so it needn't be nearer the real one than the gap without."], "values": {"r²SCAN_gap_without_the_coupling_eV": 4.55, "r²SCAN_gap_with_the_coupling_eV": 4.44, "valence_top_at": "near k = (0.5, 0.5, 0.33)", "conduction_bottom_at": "zone-boundary point k = (0, 0, 1)", "valence_spin_splitting_meV": 0, "valence_spin_splitting_coefficient_α_eV_Å": 0, "conduction_spin_splitting_meV": 0, "conduction_spin_splitting_coefficient_α_eV_Å": 0}, "structure": {"cell": {"a": 4.398, "c": 21.972}, "sites": [["K", "4e", 0, 0, 0.1846], ["Tl", "2a", 0, 0, 0], ["Cd", "4e", 0, 0, 0.399], ["F", "2b", 0, 0, 0.5], ["F", "4e", 0, 0, 0.2997], ["F", "8g", 0, 0.5, 0.0998]], "relaxed_in": "r²SCAN", "starting_structure": "a calculated one from the Alexandria database"}, "ground_state": {"method": "r²SCAN", "program": "dft", "energy_above_hull_meV_per_atom": 26, "magnetic_order": "none"}, "notes_on_the_results": {"notes": ["Without the coupling, the valence edge at the zone-boundary point k = (0.5, 0.5, 0.5) has three levels within 27 meV. With it, the second pair of levels there lies 1.0 meV lower than the first, and the third 30 meV lower. The closest fit to one threefold level has a split-off energy of 1.4 meV. That doesn't count as a value, since unrelated levels can fit so small an energy by chance.", "Without the coupling, the conduction edge isn't a threefold level that lies clear of the other bands, so it gets no split-off energy."]}, "run_times": {"this_property": ["r²SCAN+SOC single point with band energies (12 atoms, 64 k-points, with a search for the band edges over many further k-points): 7 s on 16 vCPUs (AMD EPYC)."]}}